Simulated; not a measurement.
{"formula": "Y2Zn3", "space_group": "Cmcm", "property": "Bader charges", "method": {"name": "r²SCAN, with Bader's analysis of the density", "program": "our DFT code", "known_error": "In our tests on over 100 crystals, our DFT code's and VASP's mean charges of an element differed by 0.01 e in the median, and by about 0.3 e at most, in perchlorates, where our DFT code's match a calculation with all the electrons."}, "notes": ["Sites are numbered by element in the order of the structure's list, and are given only where an element's atoms differ by 0.05 e or more.", "A Bader charge is not an oxidation state: in a salt it's usually smaller, and in an alloy it also counts how the atoms share the space.", "Our own script averages the atoms' charges, and gives any maximum of the density on a bond between two like atoms of a non-metal or metalloid to those atoms.", "Electrons between the atoms, as in an electride, count as an atom's unless the density has a maximum there."], "caution": "The crystal's structure or ground state is in some doubt; see the notes after the results.", "values": {"mean_charges_e": {"Y": 1.53, "Zn": -1.02}, "charges_of_unlike_sites_e": {"Y1": 1.65, "Y2": 1.41, "Zn1": -0.91, "Zn2": -0.81, "Zn3": -1.34}, "mean_basin_volumes_Å3": {"Y": 17.9, "Zn": 23.8}}, "structure": {"cell": {"a": 3.664, "b": 26.665, "c": 4.386}, "sites": [["Y", "4c", 0, 0.0717, 0.25], ["Y", "4c", 0, 0.7926, 0.25], ["Zn", "4c", 0, 0.3825, 0.25], ["Zn", "4c", 0, 0.4767, 0.25], ["Zn", "4c", 0, 0.6694, 0.25]], "relaxed_in": "r²SCAN", "starting_structure": "a calculated one from the Alexandria database"}, "ground_state": {"method": "r²SCAN", "program": "our DFT code", "energy_above_hull_meV_per_atom": 25, "magnetic_order": "ferromagnetic", "kind_of_order_is_decided_in_this_method": false}, "notes_on_the_results": {"notes": ["The remaining notes are on the crystal's structure and ground state.", "The magnetic order is undecided, since the lowest states are too close to rank with confidence. DFT often gives a metal weak moments that the real one lacks, so this one's may not be real."]}, "run_times": {"this_property": ["Our DFT code, r²SCAN single point with Bader charges, 2 runs (10 atoms, 640 k-points, spin-polarised): 50 to 55 s each on 16 vCPUs (AMD EPYC)."]}}